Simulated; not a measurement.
{"formula": "FeAl(BO3)2", "space_group": "R-3", "property": "infrared spectrum", "method": {"name": "r²SCAN+U (U = 2.5 eV on Fe), from the harmonic vibrations at Γ and the Born charges, with those charges from Berry phases, and with the electronic permittivity in HSE06", "program": "dft", "known_error": "In our tests of r²SCAN on 200 measured infrared and Raman lines of 41 crystals, half of the frequencies were within 1.6% and nine in ten within 7%, soft ones worst, but no intensity was compared with a measurement; none of those tests was on a magnet."}, "notes": ["In our tests HSE06's electronic permittivity was 5% below the measured one in MnO, and 7 to 25% below PBEsol+U's in four oxides.", "By symmetry, the optical modes are 4Ag + 4Eg, seen in Raman spectra alone; and 5Au + 5Eu, seen in infrared spectra alone.", "Only a few kinds of bond are examined in naming a mode's motion, so it may also stretch others.", "The magnetic order has less symmetry than the atoms, and the modes are averaged over its domains, so any splitting that it causes is left out.", "The lines are at their harmonic, transverse frequencies. Stability away from Γ wasn't calculated. Intensities are areas, averaged over directions and for a mole of the formula as it's written. A relative one has the largest as 100, and is null where symmetry forbids the line. Brackets give the direction of the field that is absorbed. Only the main shares of the kinetic energy are given.", "The remaining notes are on the crystal's structure and ground state.", "In our tests on oxides, the gap in r²SCAN with a U missed measured ones by 0.5 eV on average, and was about as often too wide as too narrow.", "r²SCAN+U can choose the wrong magnetic order, or give one to a crystal that really has none."], "structure": {"cell": {"a": 4.551, "c": 14.162}, "sites": [["Fe", "3a", 0, 0, 0], ["Al", "3b", 0, 0, 0.5], ["B", "6c", 0, 0, 0.2462], ["O", "18f", 0.0141, 0.3093, 0.2468]], "relaxed_in": "r²SCAN+U (U = 2.5 eV on Fe)", "starting_structure": "a calculated one from the Alexandria database"}, "values": {"infrared_active_lines": 10, "strongest_line_cm-1": 1237, "its_intensity_km_per_mol": 5278, "total_intensity_km_per_mol": 10061, "highest_polar_longitudinal_frequency_cm-1": 1418, "lines": [{"frequency_cm-1": 251, "symmetry": "Eu (⊥ c)", "relative_intensity": 10, "raman_active": false, "kinetic_energy": "Fe 58%, O 33%"}, {"frequency_cm-1": 273, "symmetry": "Au (∥ c)", "relative_intensity": 12, "raman_active": false, "kinetic_energy": "Fe 52%, O 40%"}, {"frequency_cm-1": 294, "symmetry": "Eg", "relative_intensity": null, "raman_active": true, "kinetic_energy": "O 85%", "motion": "shifts BO₃ groups"}, {"frequency_cm-1": 329, "symmetry": "Eu (⊥ c)", "relative_intensity": 1, "raman_active": false, "kinetic_energy": "O 77%", "motion": "turns BO₃ groups"}, {"frequency_cm-1": 407, "symmetry": "Ag", "relative_intensity": null, "raman_active": true, "kinetic_energy": "O 76%, B 24%", "motion": "shifts BO₃ groups"}, {"frequency_cm-1": 415, "symmetry": "Eg", "relative_intensity": null, "raman_active": true, "kinetic_energy": "O 98%", "motion": "turns BO₃ groups"}, {"frequency_cm-1": 436, "symmetry": "Au (∥ c)", "relative_intensity": 2, "raman_active": false, "kinetic_energy": "Al 57%, O 23%, Fe 20%"}, {"frequency_cm-1": 447, "symmetry": "Eu (⊥ c)", "relative_intensity": 37, "raman_active": false, "kinetic_energy": "Al 69%, O 26%", "motion": "stretches Al–O"}, {"frequency_cm-1": 451, "symmetry": "Au (∥ c)", "relative_intensity": 6, "raman_active": false, "kinetic_energy": "O 65%, Al 25%", "motion": "turns BO₃ groups"}, {"frequency_cm-1": 517, "symmetry": "Ag", "relative_intensity": null, "raman_active": true, "kinetic_energy": "O 76%, B 24%", "motion": "turns BO₃ groups"}, {"frequency_cm-1": 663, "symmetry": "Eg", "relative_intensity": null, "raman_active": true, "kinetic_energy": "O 92%", "motion": "bends BO₃ groups"}, {"frequency_cm-1": 689, "symmetry": "Eu (⊥ c)", "relative_intensity": 7, "raman_active": false, "kinetic_energy": "O 90%", "motion": "bends BO₃ groups"}, {"frequency_cm-1": 698, "symmetry": "Au (∥ c)", "relative_intensity": 17, "raman_active": false, "kinetic_energy": "B 75%, O 25%", "motion": "bends BO₃ groups"}, {"frequency_cm-1": 749, "symmetry": "Ag", "relative_intensity": null, "raman_active": true, "kinetic_energy": "B 52%, O 48%", "motion": "bends BO₃ groups"}, {"frequency_cm-1": 938, "symmetry": "Ag", "relative_intensity": null, "raman_active": true, "kinetic_energy": "O 100%", "motion": "stretches B–O symmetrically"}, {"frequency_cm-1": 953, "symmetry": "Au (∥ c)", "relative_intensity": 0, "raman_active": false, "kinetic_energy": "O 99%", "motion": "stretches B–O symmetrically"}, {"frequency_cm-1": 1237, "symmetry": "Eu (⊥ c)", "relative_intensity": 100, "raman_active": false, "kinetic_energy": "B 74%, O 26%", "motion": "stretches B–O antisymmetrically"}, {"frequency_cm-1": 1249, "symmetry": "Eg", "relative_intensity": null, "raman_active": true, "kinetic_energy": "B 76%, O 24%", "motion": "stretches B–O antisymmetrically"}]}, "ground_state": {"method": "r²SCAN+U", "program": "dft", "energy_above_hull_meV_per_atom": 5, "magnetic_order": "antiferromagnetic"}, "notes_on_the_results": {"notes": ["The Born charges, as means over directions and each element's atoms, are 3.63 for Fe, 3.41 for Al, 2.36 for B and −1.96 for O. A line's dipole needn't follow from the mean Born charges, since their principal values run from 1.15 to 2.97 for B and from −2.62 to −1.21 for O."]}, "run_times": {"this_property": ["r²SCAN+U finite-difference Γ-point phonons with their ground state (20 atoms, 90 k-points, spin-polarised): 4.1 min on 16 vCPUs (Intel Xeon).", "r²SCAN+U single point with Berry-phase polarisation, 31 runs (20 atoms, 168 k-points, spin-polarised): 13 to 47 s each on 16 vCPUs, summing to 15 min.", "HSE06 single point (20 atoms, 32 k-points, spin-polarised): 21 s on 16 vCPUs (Intel Xeon).", "HSE06 DFPT permittivity and Born charges with their ground state (20 atoms, 32 k-points, further k-points of its own for the field's response, spin-polarised): 6.2 min on 16 vCPUs (Intel Xeon).", "Together these used 6.7 vCPU-hours."]}}